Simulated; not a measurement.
{"formula": "MgPtGa2", "space_group": "Cmcm", "property": "plasma frequency and Fermi velocity", "method": {"name": "r²SCAN", "program": "The DFT code and BoltzTraP2 26.3.1", "known_error": "In our tests on 28 metals, its plasma frequencies missed the measured ones by 13% in the median and were mostly too high, most of all in the magnets Fe and FeSn, at 1.7 and 2.6 times the measured."}, "notes": ["BoltzTraP2 interpolated the bands from 4808 irreducible k-points. The sums over the Fermi surface are at 300 K, without spin–orbit coupling. The plasma frequency is Drude's, unscreened. All electrons are taken to have one mean free path λ, which isn't calculated. Correlations that make electrons heavier are left out."], "structure": {"cell": {"a": 3.975, "b": 9.223, "c": 7.428}, "sites": [["Mg", "4c", 0, 0.0727, 0.25], ["Pt", "4c", 0, 0.7856, 0.25], ["Ga", "8f", 0, 0.361, 0.0479]], "relaxed_in": "r²SCAN", "starting_structure": "a calculated one from the Open Quantum Materials Database"}, "values": {"plasma_frequency_eV": 6.27, "rms_fermi_velocity_1e5_m_per_s": 8.85, "resistivity_times_mean_free_path_1e-16_ohm_m2": 11.8, "lowest_plasma_frequency_eV": 4.61, "highest_plasma_frequency_eV": 7.17, "resistivity_times_mean_free_path_along_best_axis_1e-16_ohm_m2": 9.52, "resistivity_times_mean_free_path_along_worst_axis_1e-16_ohm_m2": 19.2}, "ground_state": {"method": "r²SCAN", "program": "dft", "energy_above_hull_meV_per_atom": 0, "magnetic_order": "none"}, "notes_on_the_results": {"notes": ["The plasma frequency is 7.17 eV along c, 6.74 along a and 4.61 along b, with a root mean square of 6.27. On their own k-mesh, these sums have 0.33 states per eV and atom at the Fermi level.", "The resistivity times λ is 9.52 × 10⁻¹⁶ Ω m² along c, 10.3 along a and 19.2 along b, with a harmonic mean of 11.8."]}, "run_times": {"this_property": ["r²SCAN single point with band energies (8 atoms, 400 k-points, bands at 102 k-points): 23 s on 4 vCPUs (AMD EPYC).", "r²SCAN single point with band energies, 10 runs (8 atoms, 400 k-points): from 11 s (bands at 320 k-points) to 29 s (bands at 1,777 k-points) on 16 vCPUs (AMD EPYC), summing to 3.1 min.", "BoltzTraP2, band interpolation and Boltzmann transport, 4 runs (8 atoms, 5 bands): from 9 s (264 irreducible k-points) to 25 s (1,777 irreducible k-points) on 4 vCPUs (Intel Xeon), summing to 62 s.", "BoltzTraP2, band interpolation and Boltzmann transport (8 atoms, 5 bands, 4,808 irreducible k-points): 72 s on 32 vCPUs (AMD EPYC).", "Together these used 93 vCPU-minutes."]}}